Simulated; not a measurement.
{"series": "Guests in place of Si at 0.0 and 6.1 Å in CoSi₂(111)", "what_changes": "the guest", "about": "These values are gathered from the members' own records, and the series may have further members that aren't given here. A pair of members is compared in the methods that have both. The methods disagree on it if two put it in opposite orders, each by more than any stated margin, and it's otherwise too close to tell if one is within that margin. Signs are counted likewise. A percentage is null where the mean size is within the margin. Agreement between methods doesn't show that they're right.", "quantities": [{"quantity": "the formation energy at the inner site, in eV", "methods_and_checks": ["Plane-wave PAW DFT in VASP 6.6.1, with its usual datasets at 450 eV. rev-vdW-DF2 made the structures, from the proposals of the learned potential PET-MAD. RPBE, BEEF-vdW and r²SCAN+rVV10 are single points on those, with all lengths scaled to each one's own lattice. The face is an ideal one, in a small cell with no other defect, and energies are electronic unless they say otherwise. The outer site is that element's outermost, and the inner one the deepest that was calculated on the same sublattice, each with its depth under the face's outermost atoms. B, C, N, O, P, S, the halogens, Ga, As, In and Sb are counted from their hydrides less H2, H from H2, Mn from its free atom, and the rest from their solids. Our check against measurements, mostly quoted ones, had only lone atoms in pure metals, with no halogen and only two on a lattice site. It added the interstitials' zero-point energies. For the deepest H's energy against the enthalpy of solution in the bulk, in 14 cases (H), rev-vdW-DF2 was off by a mean 0.11 eV (24% of their mean size), and by 21% in the changes between them, which met our mark. The first figure is 42% in RPBE, 52% in BEEF-vdW and 23% in r²SCAN+rVV10. For the face's state against the deepest, beside the enthalpy of segregation, in 15 cases (C, S, Si and H), rev-vdW-DF2 was off by a mean 0.29 eV (23% of their mean size), and by 56% in the changes between them, which missed our mark. The first figure is 25% in RPBE, 25% in BEEF-vdW and 30% in r²SCAN+rVV10. Those on a lattice site were off by 0.70 eV (50%) and 0.75 eV (79%), against measurements that we had marked beforehand as weak."], "members": [{"member": "H", "note": "At 0.0 Å the guest lies 1.0 Å off the site, at the side of the vacancy, whose own cost these energies include. At 6.1 Å the guest lies 1.1 Å off the site, at the side of the vacancy, whose own cost these energies include. The state at 0.0 Å isn't the lowest that was found. A structure with the guest over 2.4 Å from the site lies 0.21 eV lower, in rev-vdW-DF2 on the structures' mesh, and such structures weren't sought for themselves. The state at 1.5 Å isn't the lowest that was found. A structure with the guest over 2.4 Å from the site lies 0.37 eV lower, in rev-vdW-DF2 on the structures' mesh, and such structures weren't sought for themselves.", "rev-vdW-DF2": 2.14, "RPBE": 2.1, "BEEF-vdW": 2.18, "r²SCAN+rVV10": 2.33}, {"member": "B", "note": "The state at 4.5 Å has a whole plane of the film shifted sideways by 0.3 Å, so its energy may depend on the slab's size. The state at 6.1 Å has a whole plane of the film shifted sideways by 0.3 Å, so its energy may depend on the slab's size."}, {"member": "C", "note": "The state at 1.5 Å has a whole plane of the film shifted sideways by 0.3 Å, so its energy may depend on the slab's size. The state at 4.5 Å has a whole plane of the film shifted sideways by 0.4 Å, so its energy may depend on the slab's size. The state at 4.5 Å isn't the lowest that was found. A structure with whole planes of the film slid sideways lies 0.05 eV lower, in rev-vdW-DF2 on the structures' mesh, and such structures weren't sought for themselves. The state at 6.1 Å has a whole plane of the film shifted sideways by 0.3 Å, so its energy may depend on the slab's size.", "rev-vdW-DF2": 4.08, "RPBE": 4.44, "BEEF-vdW": 4.21, "r²SCAN+rVV10": 4.51}, {"member": "O", "note": "At 0.0 Å the guest lies 0.9 Å off the site, beside or over the vacancy, rather than in it. At 6.1 Å the guest lies 1.1 Å off the site, beside or over the vacancy, rather than in it. The state at 1.5 Å isn't the lowest that was found. A structure with the guest over 2.4 Å from the site lies 1.65 eV lower, in rev-vdW-DF2 on the structures' mesh, and such structures weren't sought for themselves. The state at 4.5 Å isn't the lowest that was found. A structure with whole planes of the film slid sideways lies 0.51 eV lower, in rev-vdW-DF2 on the structures' mesh, and such structures weren't sought for themselves. The state at 6.1 Å isn't the lowest that was found. A structure with whole planes of the film slid sideways lies 0.51 eV lower, in rev-vdW-DF2 on the structures' mesh, and such structures weren't sought for themselves.", "rev-vdW-DF2": 2.7, "RPBE": 3.05, "BEEF-vdW": 2.79, "r²SCAN+rVV10": 3.11}, {"member": "F", "note": "The state at 1.5 Å isn't the lowest that was found. A structure with the guest over 2.4 Å from the site lies 2.01 eV lower, in rev-vdW-DF2 on the structures' mesh, and such structures weren't sought for themselves.", "rev-vdW-DF2": 2.76, "RPBE": 3.07, "BEEF-vdW": 2.78, "r²SCAN+rVV10": 3.12}, {"member": "Mg", "note": "The state at 1.5 Å isn't the lowest that was found. A structure with the guest over 2.4 Å from the site lies 0.25 eV lower, in rev-vdW-DF2 on the structures' mesh, and such structures weren't sought for themselves.", "rev-vdW-DF2": 1.17, "RPBE": 1.23, "BEEF-vdW": 1.21, "r²SCAN+rVV10": 1.51}, {"member": "Al", "rev-vdW-DF2": 0.09, "BEEF-vdW": 0.1}, {"member": "P", "BEEF-vdW": -0.05}, {"member": "S"}, {"member": "Cl", "note": "The state at 1.5 Å isn't the lowest that was found. A structure with the guest over 2.4 Å from the site lies 1.88 eV lower, in rev-vdW-DF2 on the structures' mesh, and such structures weren't sought for themselves.", "rev-vdW-DF2": 2.99, "RPBE": 3.62, "BEEF-vdW": 3.33, "r²SCAN+rVV10": 3.58}, {"member": "Sc"}, {"member": "Ti", "note": "At 0.0 Å the guest lies 2.0 Å off the site, beside or over the vacancy, rather than in it.", "r²SCAN+rVV10": -0.04}, {"member": "Ni", "note": "At 0.0 Å the guest lies 2.1 Å off the site, beside or over the vacancy, rather than in it.", "r²SCAN+rVV10": 0.9}, {"member": "Cu", "rev-vdW-DF2": 1.23, "RPBE": 1.21, "BEEF-vdW": 1.24, "r²SCAN+rVV10": 1.48}, {"member": "Ga"}, {"member": "Ge"}, {"member": "As", "rev-vdW-DF2": -0.04, "r²SCAN+rVV10": 0.1}, {"member": "Br", "note": "At 0.0 Å the guest lies 0.8 Å off the site, beside or over the vacancy, rather than in it. The state at 1.5 Å isn't the lowest that was found. A structure with the guest over 2.4 Å from the site lies 2.11 eV lower, in rev-vdW-DF2 on the structures' mesh, and such structures weren't sought for themselves.", "rev-vdW-DF2": 3.05, "RPBE": 3.71, "BEEF-vdW": 3.42, "r²SCAN+rVV10": 3.7}, {"member": "Zr", "RPBE": 0.5}, {"member": "Nb", "note": "At 0.0 Å the guest lies 2.0 Å off the site, beside or over the vacancy, rather than in it.", "BEEF-vdW": 0.5}, {"member": "Mo", "note": "At 0.0 Å the guest lies 2.1 Å off the site, beside or over the vacancy, rather than in it."}, {"member": "Ru", "note": "At 0.0 Å the guest lies 2.2 Å off the site, beside or over the vacancy, rather than in it."}, {"member": "Rh", "note": "At 0.0 Å the guest lies 2.1 Å off the site, beside or over the vacancy, rather than in it.", "r²SCAN+rVV10": 0.4}, {"member": "Pd"}, {"member": "Ag", "rev-vdW-DF2": 2.15, "RPBE": 2.21, "BEEF-vdW": 2.32, "r²SCAN+rVV10": 2.55}, {"member": "In", "note": "The state at 1.5 Å isn't the lowest that was found. A structure with the guest over 2.4 Å from the site lies 0.64 eV lower, in rev-vdW-DF2 on the structures' mesh, and such structures weren't sought for themselves.", "BEEF-vdW": 0.07, "r²SCAN+rVV10": 0.08}, {"member": "Sn", "note": "The state at 1.5 Å isn't the lowest that was found. A structure with the guest over 2.4 Å from the site lies 0.82 eV lower, in rev-vdW-DF2 on the structures' mesh, and such structures weren't sought for themselves.", "rev-vdW-DF2": 1.7, "RPBE": 1.8, "BEEF-vdW": 1.8, "r²SCAN+rVV10": 1.85}, {"member": "Sb", "note": "The state at 1.5 Å isn't the lowest that was found. A structure with the guest over 2.4 Å from the site lies 0.69 eV lower, in rev-vdW-DF2 on the structures' mesh, and such structures weren't sought for themselves."}, {"member": "I", "note": "At 0.0 Å the guest lies 0.9 Å off the site, beside or over the vacancy, rather than in it. The state at 1.5 Å isn't the lowest that was found. A structure with the guest over 2.4 Å from the site lies 2.41 eV lower, in rev-vdW-DF2 on the structures' mesh, and such structures weren't sought for themselves.", "rev-vdW-DF2": 3.29, "RPBE": 3.95, "BEEF-vdW": 3.62, "r²SCAN+rVV10": 3.8}, {"member": "Hf", "r²SCAN+rVV10": 0.6}, {"member": "Ta", "note": "At 0.0 Å the guest lies 2.0 Å off the site, beside or over the vacancy, rather than in it."}, {"member": "W", "note": "At 0.0 Å the guest lies 2.0 Å off the site, beside or over the vacancy, rather than in it.", "RPBE": 0.8, "BEEF-vdW": 0.9}, {"member": "Ir", "note": "At 0.0 Å the guest lies 2.1 Å off the site, beside or over the vacancy, rather than in it."}]}, {"quantity": "the energy at the outer site over that at the inner, in eV", "methods_and_checks": ["Plane-wave PAW DFT in VASP 6.6.1, with its usual datasets at 450 eV. rev-vdW-DF2 made the structures, from the proposals of the learned potential PET-MAD. RPBE, BEEF-vdW and r²SCAN+rVV10 are single points on those, with all lengths scaled to each one's own lattice. The face is an ideal one, in a small cell with no other defect, and energies are electronic unless they say otherwise. The outer site is that element's outermost, and the inner one the deepest that was calculated on the same sublattice, each with its depth under the face's outermost atoms. B, C, N, O, P, S, the halogens, Ga, As, In and Sb are counted from their hydrides less H2, H from H2, Mn from its free atom, and the rest from their solids. Our check against measurements, mostly quoted ones, had only lone atoms in pure metals, with no halogen and only two on a lattice site. It added the interstitials' zero-point energies. For the deepest H's energy against the enthalpy of solution in the bulk, in 14 cases (H), rev-vdW-DF2 was off by a mean 0.11 eV (24% of their mean size), and by 21% in the changes between them, which met our mark. The first figure is 42% in RPBE, 52% in BEEF-vdW and 23% in r²SCAN+rVV10. For the face's state against the deepest, beside the enthalpy of segregation, in 15 cases (C, S, Si and H), rev-vdW-DF2 was off by a mean 0.29 eV (23% of their mean size), and by 56% in the changes between them, which missed our mark. The first figure is 25% in RPBE, 25% in BEEF-vdW and 30% in r²SCAN+rVV10. Those on a lattice site were off by 0.70 eV (50%) and 0.75 eV (79%), against measurements that we had marked beforehand as weak."], "members": [{"member": "H", "note": "At 0.0 Å the guest lies 1.0 Å off the site, at the side of the vacancy, whose own cost these energies include. At 6.1 Å the guest lies 1.1 Å off the site, at the side of the vacancy, whose own cost these energies include. The state at 0.0 Å isn't the lowest that was found. A structure with the guest over 2.4 Å from the site lies 0.21 eV lower, in rev-vdW-DF2 on the structures' mesh, and such structures weren't sought for themselves. The state at 1.5 Å isn't the lowest that was found. A structure with the guest over 2.4 Å from the site lies 0.37 eV lower, in rev-vdW-DF2 on the structures' mesh, and such structures weren't sought for themselves.", "BEEF-vdW": -0.81}, {"member": "B", "note": "The state at 4.5 Å has a whole plane of the film shifted sideways by 0.3 Å, so its energy may depend on the slab's size. The state at 6.1 Å has a whole plane of the film shifted sideways by 0.3 Å, so its energy may depend on the slab's size.", "r²SCAN+rVV10": -0.31}, {"member": "C", "note": "The state at 1.5 Å has a whole plane of the film shifted sideways by 0.3 Å, so its energy may depend on the slab's size. The state at 4.5 Å has a whole plane of the film shifted sideways by 0.4 Å, so its energy may depend on the slab's size. The state at 4.5 Å isn't the lowest that was found. A structure with whole planes of the film slid sideways lies 0.05 eV lower, in rev-vdW-DF2 on the structures' mesh, and such structures weren't sought for themselves. The state at 6.1 Å has a whole plane of the film shifted sideways by 0.3 Å, so its energy may depend on the slab's size.", "RPBE": -0.59}, {"member": "O", "note": "At 0.0 Å the guest lies 0.9 Å off the site, beside or over the vacancy, rather than in it. At 6.1 Å the guest lies 1.1 Å off the site, beside or over the vacancy, rather than in it. The state at 1.5 Å isn't the lowest that was found. A structure with the guest over 2.4 Å from the site lies 1.65 eV lower, in rev-vdW-DF2 on the structures' mesh, and such structures weren't sought for themselves. The state at 4.5 Å isn't the lowest that was found. A structure with whole planes of the film slid sideways lies 0.51 eV lower, in rev-vdW-DF2 on the structures' mesh, and such structures weren't sought for themselves. The state at 6.1 Å isn't the lowest that was found. A structure with whole planes of the film slid sideways lies 0.51 eV lower, in rev-vdW-DF2 on the structures' mesh, and such structures weren't sought for themselves.", "rev-vdW-DF2": -1.28, "BEEF-vdW": -1.4, "r²SCAN+rVV10": -1.6}, {"member": "F", "note": "The state at 1.5 Å isn't the lowest that was found. A structure with the guest over 2.4 Å from the site lies 2.01 eV lower, in rev-vdW-DF2 on the structures' mesh, and such structures weren't sought for themselves.", "rev-vdW-DF2": -1.45, "RPBE": -1.64, "BEEF-vdW": -1.63, "r²SCAN+rVV10": -1.78}, {"member": "Mg", "note": "The state at 1.5 Å isn't the lowest that was found. A structure with the guest over 2.4 Å from the site lies 0.25 eV lower, in rev-vdW-DF2 on the structures' mesh, and such structures weren't sought for themselves.", "rev-vdW-DF2": -0.79, "r²SCAN+rVV10": -0.94}, {"member": "Al", "RPBE": 0.19, "r²SCAN+rVV10": 0.1}, {"member": "P", "rev-vdW-DF2": -0.7, "RPBE": -0.79, "BEEF-vdW": -0.79, "r²SCAN+rVV10": -0.79}, {"member": "S", "rev-vdW-DF2": -1.65, "RPBE": -1.8, "BEEF-vdW": -1.81, "r²SCAN+rVV10": -1.85}, {"member": "Cl", "note": "The state at 1.5 Å isn't the lowest that was found. A structure with the guest over 2.4 Å from the site lies 1.88 eV lower, in rev-vdW-DF2 on the structures' mesh, and such structures weren't sought for themselves.", "rev-vdW-DF2": -2.77, "RPBE": -2.98, "BEEF-vdW": -3.07, "r²SCAN+rVV10": -3.35}, {"member": "Sc", "rev-vdW-DF2": -0.74, "BEEF-vdW": -0.8, "r²SCAN+rVV10": -1.1}, {"member": "Ti", "note": "At 0.0 Å the guest lies 2.0 Å off the site, beside or over the vacancy, rather than in it.", "rev-vdW-DF2": 0.15, "RPBE": -0.09, "r²SCAN+rVV10": -0.05}, {"member": "Ni", "note": "At 0.0 Å the guest lies 2.1 Å off the site, beside or over the vacancy, rather than in it.", "rev-vdW-DF2": -0.15, "RPBE": -0.4, "BEEF-vdW": -0.47}, {"member": "Cu", "rev-vdW-DF2": 0.18, "RPBE": 0.06, "BEEF-vdW": 0.0, "r²SCAN+rVV10": 0.13}, {"member": "Ga", "rev-vdW-DF2": -0.4, "BEEF-vdW": -0.5}, {"member": "Ge", "BEEF-vdW": -0.79, "r²SCAN+rVV10": -0.68}, {"member": "As", "rev-vdW-DF2": -1.29, "RPBE": -1.36, "BEEF-vdW": -1.39, "r²SCAN+rVV10": -1.39}, {"member": "Br", "note": "At 0.0 Å the guest lies 0.8 Å off the site, beside or over the vacancy, rather than in it. The state at 1.5 Å isn't the lowest that was found. A structure with the guest over 2.4 Å from the site lies 2.11 eV lower, in rev-vdW-DF2 on the structures' mesh, and such structures weren't sought for themselves.", "rev-vdW-DF2": -3.31, "RPBE": -3.49, "BEEF-vdW": -3.6, "r²SCAN+rVV10": -3.93}, {"member": "Zr", "BEEF-vdW": -0.48, "r²SCAN+rVV10": -0.81}, {"member": "Nb", "note": "At 0.0 Å the guest lies 2.0 Å off the site, beside or over the vacancy, rather than in it.", "RPBE": 0.15, "BEEF-vdW": 0.08, "r²SCAN+rVV10": 0.31}, {"member": "Mo", "note": "At 0.0 Å the guest lies 2.1 Å off the site, beside or over the vacancy, rather than in it.", "rev-vdW-DF2": 0.5, "RPBE": 0.21}, {"member": "Ru", "note": "At 0.0 Å the guest lies 2.2 Å off the site, beside or over the vacancy, rather than in it.", "rev-vdW-DF2": 0.0, "r²SCAN+rVV10": -0.09}, {"member": "Rh", "note": "At 0.0 Å the guest lies 2.1 Å off the site, beside or over the vacancy, rather than in it.", "rev-vdW-DF2": -0.08, "BEEF-vdW": -0.4}, {"member": "Pd", "RPBE": 0.04, "BEEF-vdW": -0.04, "r²SCAN+rVV10": 0.13}, {"member": "Ag", "rev-vdW-DF2": -0.81, "RPBE": -1.07, "BEEF-vdW": -1.19, "r²SCAN+rVV10": -1.02}, {"member": "In", "note": "The state at 1.5 Å isn't the lowest that was found. A structure with the guest over 2.4 Å from the site lies 0.64 eV lower, in rev-vdW-DF2 on the structures' mesh, and such structures weren't sought for themselves.", "rev-vdW-DF2": -1.64, "RPBE": -1.7, "BEEF-vdW": -1.83, "r²SCAN+rVV10": -1.73}, {"member": "Sn", "note": "The state at 1.5 Å isn't the lowest that was found. A structure with the guest over 2.4 Å from the site lies 0.82 eV lower, in rev-vdW-DF2 on the structures' mesh, and such structures weren't sought for themselves.", "rev-vdW-DF2": -1.79, "RPBE": -1.79, "BEEF-vdW": -1.9, "r²SCAN+rVV10": -1.85}, {"member": "Sb", "note": "The state at 1.5 Å isn't the lowest that was found. A structure with the guest over 2.4 Å from the site lies 0.69 eV lower, in rev-vdW-DF2 on the structures' mesh, and such structures weren't sought for themselves.", "rev-vdW-DF2": -2.19, "RPBE": -2.2, "BEEF-vdW": -2.26, "r²SCAN+rVV10": -2.33}, {"member": "I", "note": "At 0.0 Å the guest lies 0.9 Å off the site, beside or over the vacancy, rather than in it. The state at 1.5 Å isn't the lowest that was found. A structure with the guest over 2.4 Å from the site lies 2.41 eV lower, in rev-vdW-DF2 on the structures' mesh, and such structures weren't sought for themselves.", "rev-vdW-DF2": -4.1, "RPBE": -4.19, "BEEF-vdW": -4.29, "r²SCAN+rVV10": -4.59}, {"member": "Hf", "RPBE": -0.15}, {"member": "Ta", "note": "At 0.0 Å the guest lies 2.0 Å off the site, beside or over the vacancy, rather than in it.", "RPBE": 0.2, "BEEF-vdW": 0.13}, {"member": "W", "note": "At 0.0 Å the guest lies 2.0 Å off the site, beside or over the vacancy, rather than in it.", "rev-vdW-DF2": 0.62, "RPBE": 0.33}, {"member": "Ir", "note": "At 0.0 Å the guest lies 2.1 Å off the site, beside or over the vacancy, rather than in it.", "rev-vdW-DF2": 0.31, "RPBE": 0.0, "BEEF-vdW": -0.06, "r²SCAN+rVV10": 0.19}]}]}